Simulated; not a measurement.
{"subject": "Segregation of Mg to the coincidence interface of Cu(111) with Ti(0001)", "series": ["Guests at the coincidence interface of Cu(111) with Ti(0001), in which the guest changes", "Mg at the interfaces of Cu (fcc), in which the other material or the faces that meet changes"], "method": "Plane-wave PAW r²SCAN, at a cutoff of 450 eV, with no spin–orbit coupling, zero-point energy or entropy. The periodic cell has 120 sites and one guest for every 0.66 nm² of the interface, 8.8 Å from its images. Its size is fixed, and its second interface, whose atoms are held, is 14.7 Å away across the Cu. The learned potential PET-MAD proposed forms at the interface from 19 starts. r²SCAN relaxed 5 of those forms, mostly the likeliest to be lowest. The perfect crystal, in a cell of 108 sites, was searched likewise. The starts had the guest both on sites and in holes, and an atom that it replaces goes to the perfect crystal. A guest beside a vacancy wasn't tried, and a large one may lie lower there. Nor was it tried on the sites of the Ti or inside that, where it may lie lower. Relaxations ran to 0.015 eV/Å, looser than the program's default, on 6 k-points with a Gaussian smearing of 0.25 eV. Each energy is a single point on 35 k-points, at a smearing of 0.15 eV, with a search for lower electronic states, extrapolated to no smearing. In those the program solves a few k-points and interpolates to the rest, which isn't its default, and the search's trials take a coarser mesh. The other cells' meshes are about as dense. The other methods are such single points on r²SCAN's lowest structures, scaled to their own volume of Cu: PBEsol (360 eV, lengths × 0.9964) and RPBE (360 eV, lengths × 1.0269). Neighbours are an element's atoms up to 1.25 times as far as its nearest. A Bader charge is left out where the program warned that the basins are ill-defined. A segregation energy is a form's energy less that of the guest's lowest form in the perfect crystal, so a negative one means that the interface binds it. Whether the guest would dissolve or precipitate isn't tested.", "known_errors": "In our tests on 6 cases at interfaces, twice the area moved the lowest segregation energy by 0.04 eV on average (8% of the mean size, and at most 0.11 eV), and the change in the work of separation by 0.07 eV on average (8% of the mean size, and at most 0.18 eV). Harder searches on other potentials found a form over 0.05 eV lower, in the bulk or at the interface, in none of 20 random cases, and on the faces in 4 of 20. None of those tests had a compound wire or SiO2. ", "lab_check": "Too few measurements could be compared to pass or fail our segregation energies at interfaces. Against the only one, a loosely measured enthalpy at Al's interface with Al₂O₃, r²SCAN bound the guest too weakly, by 57% of the measured size.", "clean_interface": {"method": "r²SCAN", "surface_cells_of_wire_and_partner": [4, 3], "angle_between_their_shortest_lattice_vectors_deg": 30.0, "wire_strain_percent": 0, "partner_principal_strains_percent": [-0.6, -0.6], "wire_thickness_A": 14.7, "partner_thickness_A": 9.2, "wire_atoms_in_a_full_layer": 12, "wire_atoms_added_at_the_interface": 0, "wires_outer_layers": [{"atoms": 12, "spacing_from_the_partners_first_layer_A": 2.27}], "pairs_across_the_interface": {"Cu-Ti": {"shortest_A": 2.49, "within_3.5_A": {"pairs_per_nm2": 54.2, "mean_A": 2.88}}}, "work_of_separation_J_m2": 3.37, "work_of_parting_one_layer_within_the_wire_J_m2": 2.93, "found_by": "learned potentials' searches over translations and the number of the wire's atoms, with the lowest forms relaxed in r²SCAN. The orientation and termination were chosen, and the interface was kept sharp."}, "in_the_perfect_crystal": [{"form": "in place of Cu", "r²SCAN": {"site_without_the_guest": {"neighbours": "12 Cu at a mean 2.53 Å", "Voronoi_volume_A3": 11.4}, "guest_to_neighbours_A": {"Cu": [2.58, 2.58, 2.58, 2.58, 2.58, 2.58, 2.58, 2.58, 2.58, 2.58, 2.58, 2.58]}, "guest_Voronoi_volume_A3": 12.2, "largest_move_of_the_host_A": 0.05, "guest_Bader_charge_e": 1.59}}], "at_the_interface": [{"form": "in place of Cu, 3.2 Å from the plane (the tightest site)", "such_places_per_nm2": 13.55, "r²SCAN": {"site_without_the_guest": {"neighbours": "12 Cu at a mean 2.54 Å", "Voronoi_volume_A3": 11.5}, "guest_to_neighbours_A": {"Cu": [2.55, 2.56, 2.57, 2.57, 2.58, 2.59, 2.59, 2.6, 2.61, 2.63, 2.64, 2.65]}, "guest_Voronoi_volume_A3": 12.3, "largest_move_of_the_host_A": 0.13, "guest_Bader_charge_e": 1.58, "segregation_energy_eV": 0.0}}, {"form": "in place of Cu, 3.2 Å from the plane", "such_places_per_nm2": 4.52, "r²SCAN": {"site_without_the_guest": {"neighbours": "12 Cu at a mean 2.53 Å", "Voronoi_volume_A3": 11.5}, "guest_to_neighbours_A": {"Cu": [2.55, 2.56, 2.56, 2.59, 2.59, 2.59, 2.6, 2.6, 2.6, 2.6, 2.61, 2.61]}, "guest_Voronoi_volume_A3": 12.3, "largest_move_of_the_host_A": 0.1, "guest_Bader_charge_e": 1.58, "segregation_energy_eV": 0.03}}, {"form": "in place of Cu, 1.1 Å from the plane (the roomiest site)", "such_places_per_nm2": 13.55, "r²SCAN": {"site_without_the_guest": {"neighbours": "9 Cu at a mean 2.54 Å and 1 Ti at a mean 2.49 Å", "Voronoi_volume_A3": 12.5}, "guest_to_neighbours_A": {"Cu": [2.5, 2.54, 2.57, 2.59, 2.59, 2.59, 2.6, 2.61, 2.64], "Ti": [2.69, 3.19, 3.2]}, "guest_Voronoi_volume_A3": 13.5, "largest_move_of_the_host_A": 0.18, "segregation_energy_eV": 0.2}}, {"form": "in place of Cu, 1.1 Å from the plane", "such_places_per_nm2": 4.52, "r²SCAN": {"site_without_the_guest": {"neighbours": "9 Cu at a mean 2.55 Å and 3 Ti at a mean 2.75 Å", "Voronoi_volume_A3": 12.3}, "guest_to_neighbours_A": {"Cu": [2.48, 2.48, 2.48, 2.59, 2.59, 2.59, 2.67, 2.67, 2.67], "Ti": [2.9, 2.92, 2.92]}, "guest_Voronoi_volume_A3": 13.2, "largest_move_of_the_host_A": 0.09, "segregation_energy_eV": 0.27}}, {"form": "near a site of Cu, whose atom it has pushed into a hole, 1.2 Å from the plane", "such_places_per_nm2": 13.55, "r²SCAN": {"site_without_the_guest": {"neighbours": "9 Cu at a mean 2.54 Å and 1 Ti at a mean 2.49 Å", "Voronoi_volume_A3": 12.5}, "guest_off_that_site_A": 0.92, "guest_to_neighbours_A": {"Cu": [2.39, 2.42, 2.42, 2.43, 2.46, 2.6, 2.66, 2.67, 2.87], "Ti": [2.84, 2.97, 3.45, 3.45]}, "guest_Voronoi_volume_A3": 12.8, "largest_move_of_the_host_but_for_the_pushed_atom_A": 0.95, "segregation_energy_eV": 1.64}}], "lowest_form": {"segregation_energy_eV": {"r²SCAN": 0.0, "PBEsol": -0.03, "RPBE": -0.05}, "agreement": "In r²SCAN, PBEsol and RPBE the value is within 0.05 eV of zero."}, "cohesion": {"method": "The cell is parted between its two materials by 13 Å of vacuum, with a dipole correction, and relaxed. The change in the work of separation is the guest's energy on the faces less that in its lowest form at the interface (Rice and Wang's measure), so a positive one strengthens it and a negative one embrittles it. This is ideal brittle parting, with no plasticity, and it matters only as far as the guest gathers there. r²SCAN relaxed 5 of the potential's forms on the faces. The two materials stay joined at the cell's second interface.", "lab_check": "This sort missed its lab check, of the sign of a guest's effect on adhesion. With the guest in the lowest form that counted on either face, r²SCAN (in some cases r²SCAN+rVV10) had the right sign in 12 of 13 cases where it lowers a measured adhesion, and in 6 of 11 where it raises one (3 of 11 before we found values on oxides' faces unsound, and stopped counting them). With the guest kept on the wire's face those were 9 of 13 and 9 of 11. Most of the measurements are loose, and a bare face can be far more reactive than a real one.", "doubts": ["Some of these results are doubtful; see the notes after them."], "with_the_guest_on_the_face_of_the_wire": {"form": "in place of Cu, 0.6 Å beyond the outermost plane of the face of Cu", "r²SCAN": {"site_without_the_guest": {"neighbours": "9 Cu at a mean 2.52 Å"}, "guest_off_that_site_A": 0.56, "guest_to_neighbours_A": {"Cu": [2.63, 2.63, 2.63, 2.63, 2.63, 2.64, 2.94, 2.94, 2.94]}, "largest_move_of_the_host_A": 0.06, "guest_Bader_charge_e": 1.48, "change_in_work_function_eV": -0.24, "segregation_energy_eV": -0.6}, "change_in_work_of_separation_eV_per_guest": {"r²SCAN": -0.6, "PBEsol": -0.61, "RPBE": -0.31}, "at_this_coverage": {"r²SCAN": {"J_m2": -0.14, "percent_of_the_clean_work": -4.3}}, "agreement": "The methods agree on the sign. In r²SCAN, PBEsol and RPBE it lowers the work of separation of the interface. They span 0.30 eV, or 49% of the largest."}, "with_the_guest_on_the_face_of_the_other_material": {"form": "added, 2.1 Å beyond the outermost plane of the face of Ti", "r²SCAN": {"guest_to_neighbours_A": {"Ti": [2.53]}, "largest_move_of_the_host_A": 0.39, "change_in_work_function_eV": -0.55, "segregation_energy_eV": -0.34}, "change_in_work_of_separation_eV_per_guest": {"r²SCAN": -0.34, "PBEsol": -0.41, "RPBE": -0.06}, "at_this_coverage": {"r²SCAN": {"J_m2": -0.08, "percent_of_the_clean_work": -2.4}}, "agreement": "The methods agree on the sign. In r²SCAN, PBEsol and RPBE it lowers the work of this parting, which isn't the easiest. They span 0.35 eV, or 85% of the largest."}, "notes_on_the_results": {"doubts": ["In r²SCAN, PBEsol and RPBE, on the faces, the cell without the guest is magnetic, and the guest can change its moments.", "The clean Cu parts more easily within itself, so this isn't where the joint would break, and its own atoms may also gain by staying on the other face."]}}, "structure": {"about": "The lowest form at the interface, relaxed in r²SCAN, in Å, from the guest outwards. The interface is normal to z.", "cell": [[7.585, 4.379, 0.0], [-7.585, 4.379, 0.0], [0.0, 0.0, 23.902]], "atoms": "Mg 0.00 0.00 0.00; Cu 2.55 -0.01 -0.04; Cu -1.28 -0.64 2.12; Cu 1.23 2.25 -0.05; Cu -1.32 2.21 -0.04; Cu 1.26 -2.25 -0.04; Cu -1.34 -2.21 -0.05; Cu 1.25 0.74 -2.15; Cu -2.60 0.00 -0.04; Cu -0.04 -1.49 -2.14; Cu -1.32 0.73 -2.15; Cu -0.05 1.50 2.18; Cu 1.35 -0.85 2.11; Cu 2.37 1.45 2.01; Cu -0.14 -2.88 2.01; Cu 2.47 -1.46 -2.11; Cu -0.04 2.90 -2.11; Cu -2.56 -1.46 -2.11; Cu -2.65 1.46 2.02; Cu -1.23 3.59 2.04; Cu 3.75 -2.18 -0.04; Cu 3.75 2.17 -0.05; Cu -3.78 -0.83 2.04; Cu 3.77 0.73 -2.12; Cu 2.50 2.92 -2.11; Ti 0.72 0.01 4.35; Cu 3.84 -0.64 2.06; Cu 1.23 -3.67 -2.12; Cu 1.21 -0.74 -4.19; Cu -0.05 1.45 -4.19; Cu -3.84 0.74 -2.12; Cu -1.31 -0.74 -4.19; Ti -1.73 1.42 4.33; Ti -1.79 -1.54 4.37; Cu 5.05 0.00 -0.04; Cu -5.07 0.00 -0.04; Cu 2.49 1.46 -4.19; Cu -0.05 -2.94 -4.19; Cu -2.59 1.46 -4.19; Ti 0.75 2.86 4.36; Ti 0.82 -2.95 4.31; Cu 5.01 -1.46 -2.11; Ti 3.33 1.41 4.31; Ti 3.26 -1.52 4.34; Cu 5.02 1.46 2.12; Cu 3.74 -0.74 -4.17; Cu 1.22 3.63 -4.17; Cu -5.06 1.43 2.12; Cu 2.48 -2.93 -4.18; Cu -3.84 -0.74 -4.18; Ti -4.31 0.00 4.33; Cu -0.05 -0.02 -6.25; Cu -6.31 -0.63 2.06; Cu 6.28 0.72 -2.12; Cu 5.01 1.45 -4.18; Cu 2.47 -0.01 -6.23; Cu 1.21 2.18 -6.25; Ti -0.07 -1.50 6.56; Cu 1.21 -2.20 -6.25; Cu -2.58 -0.01 -6.23; Cu -1.32 2.18 -6.25; Cu -1.32 -2.20 -6.25; Ti -0.09 1.43 6.60; Ti 2.44 -0.02 6.56; Ti -2.61 -0.02 6.56; Ti 5.79 0.00 4.33; Cu 7.55 0.01 -0.05; Cu 6.27 -0.74 -4.18; Ti 2.47 2.88 6.55; Cu 3.74 2.18 -6.25; Cu 3.73 -2.20 -6.25; Ti 2.44 -2.96 6.59; Cu 5.00 -0.02 -6.24; Cu -5.11 -0.02 -6.24; Ti 4.98 -1.49 6.56; Ti 4.96 1.42 6.60; Cu 1.22 0.70 -8.29; Cu -1.34 0.70 -8.29; Cu -0.06 -1.48 -8.33; Cu 2.47 -1.46 -8.29; Cu -0.06 2.92 -8.29; Cu -2.59 -1.46 -8.29; Ti 0.77 -0.02 8.98; Cu 3.71 0.70 -8.29; Cu 1.19 -3.68 -8.29; Cu 2.47 2.90 -8.33; Cu -3.84 0.70 -8.29; Ti -1.75 1.43 8.98; Ti -1.76 -1.50 8.98; Ti 0.77 2.89 8.98; Ti 0.78 -2.95 8.98; Ti 3.31 1.43 8.98; Ti 3.29 -1.50 8.97; Cu 7.53 -0.02 -6.23; Cu 4.99 -1.48 -8.33; Ti -4.29 -0.02 8.98; Ti 7.50 -0.01 6.55; Cu -0.07 1.44 -10.24; Cu 6.28 0.70 -8.29; Cu 1.20 -0.76 -10.45; Cu -1.33 -0.75 -10.45; Ti 5.82 -0.02 8.98; Cu 2.45 1.43 -10.45; Cu -0.08 -2.94 -10.45; Cu -2.60 1.43 -10.45; Cu 2.46 -2.94 -10.24; Cu 3.72 -0.75 -10.45; Cu 1.20 3.63 -10.45; Cu -3.86 -0.76 -10.45; Ti -0.07 -1.48 11.20; Ti -0.07 1.44 11.22; Ti 2.46 -0.02 11.20; Cu 4.99 1.44 -10.24; Ti -2.60 -0.02 11.20; Ti 2.46 2.90 11.20; Ti 2.46 -2.94 11.22; Cu 6.26 -0.76 -10.45; Ti 4.99 -1.48 11.20; Ti 4.99 1.44 11.22; Ti 7.52 -0.02 11.20"}, "run_times": ["relaxations with the learned potential PET-MAD, which propose the guest's sites, 3 runs (108 to 120 atoms): 65 to 235 s each on 16 vCPUs (AMD EPYC, Intel Xeon).", "r²SCAN relaxation, 12 runs (108 to 121 atoms): 95 to 1,340 s each on 8 vCPUs (AMD EPYC, Intel Xeon).", "r²SCAN single point, with a search for lower electronic states, in the DFT code, 7 runs (108 to 121 atoms): 354 to 2,908 s each on 16 vCPUs (AMD EPYC, Intel Xeon).", "r²SCAN single point, with a search for lower electronic states, in the DFT code, 2 runs (108 to 120 atoms): 30 to 118 s each on one H200.", "PBEsol stresses of the perfect crystal, for its lattice, in the DFT code (1 atoms): 4 s on 16 vCPUs (AMD EPYC).", "PBEsol single point, with a search for lower electronic states, in the DFT code, 2 runs (108 atoms): 319 to 541 s each on 8 vCPUs (AMD EPYC).", "RPBE stresses of the perfect crystal, for its lattice, in the DFT code (1 atoms): 5 s on 16 vCPUs (AMD EPYC).", "RPBE single point, with a search for lower electronic states, in the DFT code, 2 runs (108 atoms): 466 to 658 s each on 8 vCPUs (AMD EPYC).", "PBEsol single point, with a search for lower electronic states, in the DFT code, 4 runs (120 to 121 atoms): 28 to 86 s each on one H100.", "PBEsol single point, with a search for lower electronic states, in the DFT code, 2 runs (120 atoms): 21 to 31 s each on one H200.", "RPBE single point, with a search for lower electronic states, in the DFT code, 4 runs (120 to 121 atoms): 28 to 64 s each on one H100.", "RPBE single point, with a search for lower electronic states, in the DFT code, 2 runs (120 atoms): 23 to 26 s each on one H200.", "r²SCAN relaxation (120 atoms): 27 s on one H200.", "r²SCAN relaxation, 6 runs (120 to 121 atoms): 22 to 54 s each on one H100.", "r²SCAN single point, with a search for lower electronic states, in the DFT code, 3 runs (120 to 121 atoms): 69 to 124 s each on one H100."]}